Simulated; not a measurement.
{"formula": "Tl2Ba3SrCu2HgO10", "space_group": "I4mm", "property": "magnetic ground state among collinear orders", "method": {"name": "r²SCAN", "program": "dft", "known_error": "On oxides and halides that come out as metals without a U in our tests, it told rightly whether a magnet has a net moment or is an antiferromagnet in 25 of 44, and gave moments to 32 of 38 that have no magnetic order. Its competing phases and elements may have used any of our builds. Put on one zero, their energies agreed within 0.13 meV per atom in nine of ten, but about one magnetic run in fifty ended in another state."}, "notes": ["The moments are spins alone, and a site's is that within a sphere whose radius is about 0.4 of its atom's shortest bond.", "A label such as Cu1 counts that element's sites, in the structure's order.", "The values with spin–orbit coupling rest on a further run, with no atom moved and the spins started along c. All the others leave it out.", "r²SCAN binds monovalent Cu in oxides too weakly against divalent Cu and the metal, by about 0.1 eV for each Cu atom in our test against measurement. So it makes Cu₂O unstable against CuO and Cu, though the real one is stable.", "Without a U, r²SCAN can turn an insulating oxide or halide with moments into a metal.", "r²SCAN can give a metal moments that are too large, or that the real one lacks, and can choose the wrong order."], "caution": "Some of these results are doubtful; see the notes after them.", "values": {"magnetic_order": "antiferromagnetic", "kind_of_order_is_decided_in_this_method": true, "net_moment_μB_per_formula_unit": 0.0, "site_moments_μB": {"Cu1": [0.45, -0.45], "Cu2": [0.46, -0.46]}, "with_spin_orbit": {"sizes_of_spin_moments_μB": {"Cu": 0.46}}, "without_it_on_the_same_k_points": {"sizes_of_spin_moments_μB": {"Cu": 0.46}}, "list_of_orders": [{"order": "the ground state's order (spins opposed in all of the Cu1–Cu1 pairs at 3.84 Å, all of the Cu2–Cu2 pairs at 3.84 Å, all of the Cu1–Cu2 pairs at 9.82 Å and half at 11.72 Å)", "energy_meV_per_magnetic_atom": -57}, {"order": "spins opposed in all of the Cu1–Cu1 pairs at 3.84 Å, all of the Cu2–Cu2 pairs at 3.84 Å, none of the Cu1–Cu2 pairs at 9.82 Å and half at 11.72 Å", "energy_meV_per_magnetic_atom": -57}, {"order": "spins opposed in all of the Cu1–Cu1 pairs at 3.84 Å (0.4 μB on only half of the Cu)", "energy_meV_per_magnetic_atom": -22}, {"order": "no moments", "energy_meV_per_magnetic_atom": 0}]}, "structure": {"cell": {"a": 3.851, "c": 42.349}, "sites": [["Tl", "2a", 0, 0, 0], ["Tl", "2a", 0, 0, 0.447], ["Ba", "2a", 0, 0, 0.5676], ["Ba", "2a", 0, 0, 0.6577], ["Ba", "2a", 0, 0, 0.7971], ["Sr", "2a", 0, 0, 0.8823], ["Cu", "2a", 0, 0, 0.1126], ["Cu", "2a", 0, 0, 0.3436], ["Hg", "2a", 0, 0, 0.2274], ["O", "2a", 0, 0, 0.0472], ["O", "2a", 0, 0, 0.1808], ["O", "2a", 0, 0, 0.2741], ["O", "2a", 0, 0, 0.3997], ["O", "2a", 0, 0, 0.4955], ["O", "2a", 0, 0, 0.9515], ["O", "4b", 0, 0.5, 0.113], ["O", "4b", 0, 0.5, 0.3424]], "relaxed_in": "r²SCAN", "starting_structure": "a calculated one from the Materials Project"}, "ground_state": {"method": "r²SCAN", "program": "dft", "energy_above_hull_meV_per_atom": 9}, "notes_on_the_results": {"notes": ["By their coarse meshes of k-points, the list's energies can be several meV off.", "Spins are opposed in all of the Cu1–Cu1 pairs at 3.85 Å and in all of the Cu2–Cu2 pairs at 3.85 Å. The pairs that O bridges at over 140° are Cu–O–Cu at 3.85 Å (177 to 179°), all opposed.", "This is the lowest state found from 13 collinear starts. The list's distances and energies, per Cu, are from rougher runs with fewer k-points, on the structure relaxed from parallel spins. With the two compared states relaxed and with the full k-points, this state lies 38 meV per Cu below the state without moments. The list leaves out further states, from −42 up."]}}